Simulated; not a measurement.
{"formula": "NiCu5Zn2", "space_group": "Pbam", "property": "orbital make-up of the electronic states", "method": {"name": "r²SCAN, with Löwdin's projections of the states", "program": "our DFT code", "known_error": "In our tests on 61 crystals, our DFT code and VASP agreed within 0.05 eV on a centre and 1 point on a share nine times in ten, but another choice of orbitals often changes a share by 10 to 60% of itself, and typically moves a centre by 0.1 eV, or by 0.3 for an early metal's d and 0.7 for a metal's p."}, "notes": ["Our DFT code projects the states on free atoms' orbitals, made orthogonal by Löwdin's method, and our own script averages over energy, so counts and shares are approximate.", "A shell's centre is the mean energy of the middle 80% of its filled states, over all its element's atoms, and its marks are the means around their 10% and 90% points. Its count includes its share of the bonds, so a formally empty shell has one too.", "In our tests against measurement (in arXiv:1505.05245 and arXiv:2007.11150), r²SCAN put the d states of Zn and Cd 1.6 to 3.2 eV too high.", "Energies are from the Fermi level, and states are counted down to −12 eV, or −17 for Zn 3d. A shell may have gaps between its marks, so its centre is a mean and needn't be a level. Weight in a distant band can pull a mark far out, and the centre too.", "Densities of states are of both spins, and are converged to about 5%, except beside narrow peaks and in dips. Those at the Fermi level are averaged over about 0.1 eV, so beside a steep edge they take in its tail."], "caution": "Some of these results are doubtful; see the notes after them.", "structure": {"cell": {"a": 5.104, "b": 10.192, "c": 3.601}, "sites": [["Ni", "2a", 0, 0, 0], ["Cu", "2c", 0, 0.5, 0], ["Cu", "4g", 0.0102, 0.2504, 0], ["Cu", "4h", 0.2444, 0.626, 0.5], ["Zn", "4h", 0.2379, 0.8783, 0.5]], "relaxed_in": "r²SCAN", "starting_structure": "a calculated one from the Alexandria database"}, "values": {"filled_shells": {"Ni 3d": {"electrons_per_atom": 9.0, "centre_eV": -1.6, "lower_mark_eV": -3.6, "upper_mark_eV": -0.8}, "Cu 3d": {"electrons_per_atom": 9.8, "centre_eV": -3.25, "lower_mark_eV": -4.6, "upper_mark_eV": -2.1}, "Zn 3d": {"electrons_per_atom": 10.0, "centre_eV": -7.65, "lower_mark_eV": -7.9, "upper_mark_eV": -6.9}}, "states_at_the_fermi_level_per_eV_per_atom": 0.37, "mean_states_per_eV_per_atom_in_ranges_from_the_fermi_level": {"−1.5 to 0 eV": 0.74, "−0.3 to 0 eV": 0.35, "0 to 0.3 eV": 0.32, "0 to 1.5 eV": 0.29}, "shares_at_the_fermi_level_percent": {"Ni 3d": 22, "Cu 3d": 20, "the rest": 57}, "states_at_the_fermi_level_per_eV_per_atom_of_its_element": {"Ni 3d": 0.67, "Cu 3d": 0.12, "Zn 3d": 0.007}}, "ground_state": {"method": "r²SCAN", "program": "our DFT code", "energy_above_hull_meV_per_atom": 9, "magnetic_order": "none"}, "notes_on_the_results": {"notes": ["Within 1.5 eV of the Fermi level the density of states, per eV and atom and averaged over about 0.1 eV, is highest (1.55) at −1.45 eV. Within 1.5 eV of the Fermi level it is lowest (0.24) at the upper end of that range.", "The rest of the states lies in shells that aren't named, such as most elements' outer s, or in no orbital, as between the atoms. At the Fermi level it is so large that the named shells are a poor description. Most metals' empty p shells aren't projected on, so their neighbours' counts and shares take in part of that weight."]}, "run_times": {"this_property": ["Our DFT code, r²SCAN single point with density of states (16 atoms, 280 k-points, 1,638-point k-mesh for the density of states): 99 s on 16 vCPUs (Intel Xeon)."]}}